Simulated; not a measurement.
{"formula": "Ga2O3", "space_group": "C2/m", "property": "a dopant's or impurity's charge states, levels and formation energy", "of": {"defect": "interstitial Ar"}, "series": ["Guests between the atoms in Ga2O3 (C2/m)", "Ar between the atoms in different crystals"], "results": {"r²SCAN": {"method": {"name": "r²SCAN supercell at one k-point, searched from several starting structures in PBEsol, corrected for its size, and set against HSE06's band edges, with the energies of the states that are stable or nearly so from a larger supercell of 160 atoms", "program": "VASP 6.6.1 for the supercells and the alignment of the band edges, and our DFT code for the host's permittivities, gap in HSE06 and competing phases, with our own scripts for the search, the relaxations and the size correction", "known_error": "As it's run here, against 10 measured levels of interstitials (all in Si or Ge), this method was 0.08 eV off on average, or 7% of the gap (18% at worst), where guessing mid-gap is 27% off. Any that it didn't find in the gap (2) count as at its edge. That passed our mark. The tests of the method as it's run here weren't blind: the calculation, and our rules for which values count, were refined after results on those cases had been seen, though nothing was fitted to them. Formation energies were checked only for 8 interstitial 3d metals in Si, and were 0.43 eV (16%) from measured ones on average, and mostly too low.", "formation_energies": "They are VASP's, all lowered by 0.07 eV, which is our DFT code's difference from it on single points at a charge of 0, each with its own elements. That is because VASP's PAW files here are lighter."}, "values": {"host_band_gap_in_HSE06_eV": 4.2, "stable_charges": [2, 0], "transition_levels": [{"charges": "+2/0", "above_valence_band_eV": 2.04, "below_conduction_band_eV": 2.15}], "formation_energy_with_fermi_level_at_valence_band_top_eV": {"+2": 2.58, "+1": 5.45, "0": 6.66}, "formation_energy_with_fermi_level_in_mid_gap_eV": 6.66, "growth_for_these_energies": {"favours_the_defect": "most", "chemical_potentials_from_elements_at_0_K_eV": {"Ar": 0.0}, "in_equilibrium_with": ["elemental Ar"]}, "further_charges_may_be_stable": true}, "bader_charges": {"method": "Bader's partition of r²SCAN's density in our DFT code, on VASP's structures and spins, in units of e. They are usually much smaller than formal charges.", "by_the_cell's_charge": {"+2": {"guest": -0.01, "nearest_neighbours": [{"element": "Ga", "count": 3, "mean_charge": 2.0, "in_the_perfect_crystal": 2.0}, {"element": "O", "count": 11, "mean_charge": -1.26, "in_the_perfect_crystal": -1.33}]}, "0": {"guest": -0.06, "nearest_neighbours": [{"element": "Ga", "count": 6, "mean_charge": 1.98, "in_the_perfect_crystal": 1.99}, {"element": "O", "count": 6, "mean_charge": -1.32, "in_the_perfect_crystal": -1.33}]}}}, "second_code": {"method": "Our DFT code repeated the stable states in r²SCAN as single points on VASP's structures and spins, with its own PAW files and its own energies of the elements. It then searched each for a lower electronic state, with the spin free and the atoms held. The structures, the band edges, any change in a larger supercell and any hydrogen-like estimate are taken from the first calculation, so those aren't checked.", "levels_above_valence_band": {"(+2/0)": {"VASP_eV": 2.04, "dft_eV": 2.08, "difference_as_percent_of_the_gap": 1.0}}, "formation_energy_from_the_elements_in_mid_gap": {"VASP_eV": 6.73, "dft_eV": 6.66, "difference_as_percent": -1.0}, "search_by_charge": {"+2": "It found no state more than 0.05 eV lower.", "0": "It found no state more than 0.05 eV lower."}}}, "HSE06": {"method": {"name": "HSE06 supercell at one k-point, with the atoms relaxed from where r²SCAN left them after a search in PBEsol, and corrected for its size, with r²SCAN's changes of energy in a larger supercell of 160 atoms", "program": "Our DFT code, after the semilocal runs in VASP 6.6.1, with our own scripts for the search, the relaxations and the size correction", "known_error": "As it's run here, against 9 measured levels of interstitials (all in Si or Ge), this method was 0.13 eV off on average, or 12% of the gap (28% at worst), where guessing mid-gap is 26% off. Any that it didn't find in the gap (2) count as at its edge. That missed our pass mark, since it lacked over a fifth of the levels. It gave no value for 1 more. The tests of the method as it's run here weren't blind: the calculation, and our rules for which values count, were refined after results on those cases had been seen, though nothing was fitted to them."}, "values": {"host_band_gap_eV": 4.21, "stable_charges": [2, 0], "transition_levels": [{"charges": "+2/0", "above_valence_band_eV": 2.18, "below_conduction_band_eV": 2.03}], "further_charges_may_be_stable": true}}, "DD-RSH-CAM": {"method": {"name": "DD-RSH-CAM supercell at one k-point, with the atoms relaxed from where r²SCAN left them after a search in PBEsol, and corrected for its size, with r²SCAN's changes of energy in a larger supercell of 160 atoms", "program": "Our DFT code, after the semilocal runs in VASP 6.6.1, with our own scripts for the search, the relaxations and the size correction", "known_error": "As it's run here, against 9 measured levels of interstitials (all in Si or Ge), this method was 0.23 eV off on average, or 20% of the gap (54% at worst), and mostly too high, where guessing mid-gap is 26% off. Any that it didn't find in the gap (2) count as at its edge. That missed our pass mark, since it lacked over a fifth of the levels. It gave no value for 1 more. The tests of the method as it's run here weren't blind: the calculation, and our rules for which values count, were refined after results on those cases had been seen, though nothing was fitted to them."}, "values": {"host_band_gap_eV": 5.72, "stable_charges": [2, 0], "transition_levels": [{"charges": "+2/0", "above_valence_band_eV": 3.33, "below_conduction_band_eV": 2.4}], "further_charges_may_be_stable": true}}}, "agreement": "The functionals r²SCAN, HSE06 and DD-RSH-CAM agree that this defect can turn positive (a donor level), and that it is stable at a charge of +2 and 0. A level counts here however deep it is, and needn't dope the crystal. Further charges may be stable in each. The one level that can be compared is (+2/0): r²SCAN, HSE06 and DD-RSH-CAM put it 49%, 52% and 58% of the way up their gaps, and differ by 9% of the gap. These results aren't independent: the hybrids start from r²SCAN's structures and spins, or from each other's, and try no other charge, and r²SCAN takes HSE06's band edges.", "formation_energy_from_the_elements_in_mid_gap": {"about": "The guest comes from its element at 0 K, and any atom that it replaces returns to its own, so no compound limits their chemical potentials. The Fermi level is in the middle of HSE06's gap, and each method has its own lowest charge there. The elements have r²SCAN's structures and magnetic orders in each method, but for weak moments and moves worth under 0.05 eV, and any change that r²SCAN found in a larger supercell is added in each. Unless it's noted otherwise, the r²SCAN and rev-vdW-DF2 values are VASP's, shifted by our DFT code's difference from it on single points in r²SCAN. The HSE06 value comes from the same code and supercells as its levels, with no dispersion forces. The rev-vdW-DF2 value comes from single points in VASP on r²SCAN's structures and spins, at each charge within 0.5 eV of the lowest in r²SCAN. HSE06's and rev-vdW-DF2's formation energies haven't been checked against measurements. The charge in mid-gap is 0 in r²SCAN, +2 in HSE06, 0 in rev-vdW-DF2.", "r²SCAN": {"program": "VASP, shifted towards our DFT code", "charge": 0, "energy_eV": 6.66}, "HSE06": {"program": "our DFT code", "charge": 2, "energy_eV": 6.75, "by_charge_with_fermi_level_at_valence_band_top_eV": {"+2": 2.54, "0": 6.89}}, "rev-vdW-DF2": {"program": "VASP, shifted towards our DFT code", "charge": 0, "energy_eV": 6.35}, "agreement": {"on_the_sign": "they agree", "spread_eV": 0.4, "spread_as_percent_of_the_mean_size": 6}}, "explaining_quantities": {"about": "These are for the first supercell, and the charges that came out stable, except those whose energy is only an estimate. Each functional relaxes from the last one's structure, and stops once it's predicted to gain under 8 meV more (16 in r²SCAN, after its first step), so distances may be a few hundredths of an Å off its own minimum, or still the last one's. One k-point can split bonds that should be equal, by as much as 6% for a soft centre in a narrow gap, and so a splitting of that size doesn't show a real distortion. A guest's move off its site may be false too. Orbitals are Kohn–Sham ones at the supercell's one k-point, which misses the band edges, and count from that functional's own valence-band top with no correction for the cell's charge, so they aren't transition levels. The nearest atoms needn't all be bonded.", "host_band_edges_on_r²SCAN's_structure_with_the_mean_potentials_aligned": {"r²SCAN": {"valence_band_top_eV": 0.0, "conduction_band_bottom_eV": 3.0}, "HSE06": {"valence_band_top_eV": -0.86, "conduction_band_bottom_eV": 3.34}}, "host_static_permittivity_in_r²SCAN_principal_values": [10.1, 10.5, 12.4], "r²SCAN": {"moments_and_shares": "within VASP's atomic spheres", "by_charge": {"+2": {"nearest_atoms_Å": {"O": [2.57, 2.73, 2.77, 2.81, 2.81, 2.88, 3.04, 3.08, 3.09], "Ga": [2.62, 2.67, 2.74]}, "largest_move_of_a_host_atom_Å": 2.24, "the_cell's_moment_μB": 0, "highest_filled_orbital": {"eV": 0.07, "percent_on_the_guest": 1}, "lowest_empty_orbital": {"eV": 3.86, "percent_on_the_guest": 1}}, "0": {"nearest_atoms_Å": {"O": [2.31, 2.41, 2.42, 2.61, 2.64, 2.79], "Ga": [2.49, 2.54, 2.57, 2.77, 2.8, 2.81]}, "largest_move_of_a_host_atom_Å": 1.08, "the_cell's_moment_μB": 0, "highest_filled_orbital": {"eV": 0.2, "percent_on_the_guest": 6}, "lowest_empty_orbital": {"eV": 3.89, "percent_on_the_guest": 1}}}}, "HSE06": {"moments_and_shares": "Hirshfeld's and Voronoi's, in our DFT code", "by_charge": {"+2": {"nearest_atoms_Å": {"O": [2.58, 2.75, 2.78, 2.83, 2.84, 2.91, 3.03, 3.07, 3.08], "Ga": [2.62, 2.68, 2.72]}, "largest_move_of_a_host_atom_Å": 2.25, "the_cell's_moment_μB": 0, "highest_filled_orbital": {"eV": 0.08, "percent_on_the_guest": 1}, "lowest_empty_orbital": {"eV": 5.1, "percent_on_the_guest": 1}}, "0": {"nearest_atoms_Å": {"O": [2.29, 2.42, 2.43, 2.61, 2.61, 2.79], "Ga": [2.5, 2.53, 2.58, 2.79, 2.81, 2.81]}, "largest_move_of_a_host_atom_Å": 1.05, "the_cell's_moment_μB": 0, "highest_filled_orbital": {"eV": 0.21, "percent_on_the_guest": 8}, "lowest_empty_orbital": {"eV": 5.11, "percent_on_the_guest": 1}}}}, "DD-RSH-CAM": {"moments_and_shares": "Hirshfeld's and Voronoi's, in our DFT code", "by_charge": {"+2": {"nearest_atoms_Å": {"O": [2.59, 2.77, 2.8, 2.83, 2.85, 2.94, 3.04, 3.06, 3.09], "Ga": [2.63, 2.7, 2.71]}, "largest_move_of_a_host_atom_Å": 2.29, "the_cell's_moment_μB": 0, "highest_filled_orbital": {"eV": 0.05, "percent_on_the_guest": 1}, "lowest_empty_orbital": {"eV": 6.66, "percent_on_the_guest": 1}}, "0": {"nearest_atoms_Å": {"O": [2.29, 2.44, 2.44, 2.61, 2.61, 2.79], "Ga": [2.49, 2.52, 2.58, 2.8, 2.81, 2.83]}, "largest_move_of_a_host_atom_Å": 1.0, "the_cell's_moment_μB": 0, "highest_filled_orbital": {"eV": 0.23, "percent_on_the_guest": 9}, "lowest_empty_orbital": {"eV": 6.66, "percent_on_the_guest": 1}}}}}, "structure": {"host": {"relaxed_in": "r²SCAN", "relaxed_by": "our DFT code", "cell": {"a": 12.256, "b": 3.04, "c": 5.809, "beta": 103.81}, "sites": [["Ga", "4i", 0.0905, 0, 0.2948], ["Ga", "4i", 0.3413, 0, 0.1856], ["O", "4i", 0.1642, 0, 0.6091], ["O", "4i", 0.1733, 0, 0.0635], ["O", "4i", 0.4963, 0, 0.7562]], "starting_structure": "a measured one from the Crystallography Open Database"}, "defect_in_r²SCAN": {"supercell_vectors_Å": [[7.517, 1.52, -5.638], [-6.128, 7.599, -0.002], [4.74, 7.599, 5.643]], "the_16_nearest_atoms_from_the_guest_by_charge_Å": {"+2": [["O", -1.08, -1.04, -2.09], ["Ga", 0.64, 1.68, -1.9], ["Ga", 0.73, -1.75, -1.88], ["O", 1.7, 1.42, 1.59], ["Ga", 1.15, -0.09, 2.49], ["O", -2.26, 1.44, 0.72], ["O", 1.72, -1.58, 1.57], ["O", -0.7, -0.07, 2.72], ["O", -2.28, -1.58, 0.77], ["O", 0.2, 2.98, -0.56], ["O", 0.82, 0.02, -2.97], ["O", -1.31, 1.56, -2.33], ["O", 2.41, 1.47, -1.29], ["O", 0.21, -3.07, -0.57], ["Ga", 0.59, 2.86, 1.24], ["O", 2.46, -1.58, -1.26]], "0": [["O", -2.3, 0.02, 0.23], ["O", 1.57, -1.54, -1.0], ["O", 1.44, 1.66, -1.02], ["Ga", 1.79, -1.51, 0.86], ["Ga", 1.76, 1.64, 0.82], ["Ga", -1.96, 0.01, -1.66], ["O", 0.33, -1.52, 2.1], ["O", 0.33, 1.58, 2.08], ["Ga", 1.68, 0.07, -2.21], ["O", -0.4, 0.04, -2.76], ["Ga", -1.8, -1.56, 1.48], ["Ga", -1.8, 1.59, 1.46], ["O", 2.68, 0.08, 1.15], ["O", -1.27, -2.96, 0.25], ["O", -1.26, 2.98, 0.24], ["O", -1.75, 0.04, 2.76]]}}}, "notes": {"on all the methods": ["Where this defect is positive, the Ar atom itself probably stays neutral, and the carriers lie mostly on the host's atoms, so those levels aren't Ar's own. It wasn't tested whether the same distortion would hold them without the Ar, and no barrier to it was calculated.", "Charges from +2 to −2 were calculated, in a supercell of 80 atoms whose images lie 9.5 Å apart. There, at one mean-value k-point, away from Γ, VASP relaxed 77 defect structures with PBEsol, and then, with r²SCAN, the best at each charge that the defect held. A relaxation stops, often at its first step in the second functional, once it is predicted to gain under 4 meV more in the first or 8 meV in the second (16 after its first step), and that gain is counted. One that runs out of steps may have up to 50 meV left. The size correction (after Kumagai and Oba) uses a static permittivity of 10.1 to 12.5 by axis. Of the structures in PBEsol, 36 began from random places, at charges of +2, +1 and 0. Where PBEsol left other forms near the best there, the lowest few were relaxed in r²SCAN too. Last, five in PBEsol began from the best structure of a nearby charge. That stage, with its finds carried to nearby charges, lowered the first supercell's own state by 1.61 eV at +2.", "The search didn't go past a charge of +2, at which two O are bonded to each other. Such a state can often take a further hole, so a higher charge may be stable.", "Only its likeliest places and some random ones were calculated, so a lower one may have been missed.", "A guest that takes a host atom's site, and leaves that atom between the others, can count as this defect too, but the search often misses such forms. The values aren't compared with those of the two as separate defects, which may cost less.", "At a charge of +2 it has in effect taken one O's site in the first supercell, so the atom without a site is the host's.", "Only the nearest neighbours are listed, so longer bonds may be left out.", "Every value leaves out spin–orbit coupling, which in r²SCAN hardly changes the host's gap.", "The host was relaxed with its symmetry kept. On a coarser k-mesh that both codes took, VASP's gap with the supercell's PAW files differs from our DFT code's in HSE06 by −0.022 eV (−0.5%), and in DD-RSH-CAM by −0.020 eV (−0.4%).", "DD-RSH-CAM's share of exact exchange comes from the electronic permittivity in r²SCAN, and wasn't made self-consistent. Fitted to the screening in the random-phase approximation on r²SCAN's bands, its inverse range is 1.48 Å⁻¹.", "The search can still miss a lower structure. In 91 settled defects of a random sample, twelve further random starting structures at each charge that they held lowered the least energy at some Fermi level by over 0.1 eV in 11, in r²SCAN's first supercell. The median of those falls was 0.4 eV (17% of the gap), and the largest 1.9 eV. Counting unstable charges too, 27 of 424 states fell by over 0.1 eV. This record's values include no such further random structures.", "To scale any error here, 0.1 eV is 2.4% of this crystal's gap in HSE06. The tests and other runs of ours that the methods' notes cite mostly used earlier builds of the programs."], "on r²SCAN": ["Aligned by the mean electrostatic potential, HSE06's valence-band top lies 0.86 eV below r²SCAN's, and its conduction-band bottom 0.34 eV above r²SCAN's, whose gap is 3.00 eV with the supercell's settings. Unless it is said below, a deep level stays put while those edges move, so its depth changes by that edge's shift.", "With r²SCAN, VASP also relaxed the states that are stable or nearly so in a larger supercell, of 160 atoms whose images lie 12.2 Å apart, and corrected them likewise. That changed their energies by +0.02 eV at +2, +0.05 eV at +1 and 0.00 eV at 0. The results include those changes, while the structures are the first cell's. Any other charge takes the change of the nearest one that was repeated. Counting from the valence-band top, the first cell alone gave (+2/0) at 2.05 eV.", "The level (+2/0) takes more than one electron at once (negative U), and there the charge +1 lies 0.83 eV higher.", "At a charge of 0, it has 6 O at 2.31 to 2.79 Å and 6 Ga at 2.49 to 2.81 Å, and one O atom has moved 1.1 Å away from it. At a charge of +2, it has 11 O at 2.57 to 3.13 Å and 3 Ga at 2.62 to 2.74 Å, and one O atom has moved 2.2 Å away from it, and two O have formed a bond of 1.45 Å.", "HSE06 often makes so wide a gap too narrow, by a few tenths of an eV or, in the widest, by over 2 eV, so levels may lie further from one edge or both than is given, and one just inside the true gap may be missed. The edges' error also passes into the formation energies of charged states, and of those with a shallow or localised carrier.", "At a charge of +2, some of the holes are in a bond between the host's own O atoms. In r²SCAN the lowest such bond that we found in the perfect crystal, calculated likewise, has its own level (+2/0) 0.21 eV above the valence-band top. To move two of the defect's holes into one far away would cost 3.66 eV at +2.", "The chemical potentials rest on energies at 0 K in r²SCAN, by our DFT code, of the elements, the host and any competing phases, each relaxed within its symmetry and searched for lower magnetic states in small cells. Those phases were picked from lists of known and predicted crystals by earlier calculations and learned potentials' estimates, so one may have been missed. Unmeasured cells that seem to be only the host with a little of the guest weren't counted.", "Between the charges +2 and 0 this Ar's Bader charge changes by only 0.05 e, so the carriers that make that difference probably lie mostly on the host's atoms."], "on HSE06": ["Our DFT code then relaxed the perfect cell and three of the defect's structures in HSE06, on the same lattice. The perfect cell's atoms moved by up to 0.02 Å, which gained 0.03 eV, and the defect's structures were given the same moves beforehand. The valence-band top and the gap of 4.21 eV are HSE06's by our DFT code for the crystal's own cell, whose atoms were relaxed likewise, but on a k-mesh and with its symmetry kept. That widened the gap by 0.01 eV.", "At each structure's end our DFT code searched for a lower electronic state, with the net spin free. The atoms were held in that search, so it can miss a state that is lower only once they have moved. For the states that count it found none more than 0.03 eV lower.", "With r²SCAN, VASP also relaxed the states that are stable or nearly so in a larger supercell, of 160 atoms whose images lie 12.2 Å apart, and corrected them likewise. That changed their energies by +0.02 eV at +2, +0.05 eV at +1 and 0.00 eV at 0. HSE06 wasn't run in that cell, and its energies at those charges are given the same changes. Any other charge takes the change of the nearest one that was repeated.", "As the Fermi level rises through the gap, the defect's charge goes from +2 to 0. (+2/0) lies 2.18 eV above the valence-band top and 2.03 eV below the conduction-band bottom. It takes more than one electron at once (negative U), and there the charge +1 lies 0.98 eV higher. No negative state was found to be stable in the gap.", "Counting from the valence-band top, the study from r²SCAN's energies, in HSE06's gap of 4.20 eV on r²SCAN's structure, has (+2/0) at 2.04 eV.", "At a charge of 0, it has 6 O at 2.29 to 2.79 Å and 4 Ga at 2.50 to 2.79 Å, and one O atom has moved 1.0 Å away from it. At a charge of +2, it has 11 O at 2.58 to 3.14 Å and 3 Ga at 2.62 to 2.72 Å, and one O atom has moved 2.3 Å away from it, and two O have formed a bond of 1.40 Å.", "The defect's own relaxation in HSE06 gained 0.10 eV at +2, 0.10 eV at +1 and 0.04 eV at 0.", "HSE06 often makes so wide a gap too narrow, by a few tenths of an eV or, in the widest, by over 2 eV, so levels may lie further from one edge or both than is given, and one just inside the true gap may be missed.", "At a charge of +2, some of the holes are in a bond between the host's own O atoms. In HSE06 the lowest such bond that we found in the perfect crystal, calculated likewise, has its own level (+2/0) 0.34 eV above the valence-band top. To move two of the defect's holes into one far away would cost 3.67 eV at +2."], "on DD-RSH-CAM": ["Our DFT code then relaxed the perfect cell and three of the defect's structures in DD-RSH-CAM, on the same lattice. The perfect cell's atoms moved by up to 0.06 Å, which gained 0.18 eV, and the defect's structures were given the same moves beforehand. The valence-band top and the gap of 5.72 eV are DD-RSH-CAM's by our DFT code for the crystal's own cell, whose atoms were relaxed likewise, but on a k-mesh and with its symmetry kept. That widened the gap by 0.04 eV. DD-RSH-CAM's share of exact exchange falls from 100% at short range to 26% at long range, which is the inverse of the crystal's electronic permittivity, and is half way between at 0.3 Å.", "At each structure's end our DFT code searched for a lower electronic state, with the net spin free. The atoms were held in that search, so it can miss a state that is lower only once they have moved. For the states that count it found none more than 0.03 eV lower.", "With r²SCAN, VASP also relaxed the states that are stable or nearly so in a larger supercell, of 160 atoms whose images lie 12.2 Å apart, and corrected them likewise. That changed their energies by +0.02 eV at +2, +0.05 eV at +1 and 0.00 eV at 0. DD-RSH-CAM wasn't run in that cell, and its energies at those charges are given the same changes. Any other charge takes the change of the nearest one that was repeated.", "As the Fermi level rises through the gap, the defect's charge goes from +2 to 0. (+2/0) lies 3.33 eV above the valence-band top and 2.40 eV below the conduction-band bottom. It takes more than one electron at once (negative U), and there the charge +1 lies 0.82 eV higher. No negative state was found to be stable in the gap.", "Counting from the valence-band top, the study from r²SCAN's energies, in HSE06's gap of 4.2 eV, has (+2/0) at 2.04 eV. That puts (+2/0) 2.15 eV below HSE06's conduction-band bottom.", "At a charge of 0, it has 6 O at 2.29 to 2.79 Å and 3 Ga at 2.49 to 2.58 Å, and one O atom has moved 1.0 Å away from it. At a charge of +2, it has 11 O at 2.59 to 3.14 Å and 3 Ga at 2.63 to 2.71 Å, and one O atom has moved 2.3 Å away from it, and two O have formed a bond of 1.38 Å.", "The defect's own relaxation in DD-RSH-CAM gained 0.25 eV at +2, 0.26 eV at +1 and 0.14 eV at 0.", "In our tests on oxides of Zn, Cd or main-group metals, DD-RSH-CAM's gap was usually wider than the measured one, in nine of them by 0.7 eV on average. So this gap may be too wide, and levels may lie nearer one edge or both than is given.", "At a charge of +2, some of the holes are in a bond between the host's own O atoms. In DD-RSH-CAM the lowest such bond that we found in the perfect crystal, calculated likewise, has its own level (+2/0) 1.40 eV above the valence-band top. To move two of the defect's holes into one far away would cost 3.86 eV at +2."]}, "run_times": ["HSE06 single point, with a search for lower states, in our DFT code (80 atoms): 228 s on 8 vCPUs (AMD EPYC).", "HSE06 relaxation, with a search for lower states, in our DFT code (80 atoms): 163 s on 8 vCPUs (AMD EPYC).", "HSE06 band edges of the host in our DFT code (10 atoms): 18 s on 16 vCPUs (AMD EPYC).", "HSE06 relaxation of the host's own cell in our DFT code (10 atoms): 97 s on 8 vCPUs (Intel Xeon).", "HSE06 band edges of the host in our DFT code (10 atoms): 29 s on 8 vCPUs (AMD EPYC).", "HSE06 relaxation, with a search for lower states, in our DFT code (81 atoms): 15 s on one H200.", "HSE06 relaxation, with a search for lower states, in our DFT code, 2 runs (81 atoms): 16 to 25 s each on one H100.", "DD-RSH-CAM single point, with a search for lower states, in our DFT code (80 atoms): 378 s on 8 vCPUs (AMD EPYC).", "DD-RSH-CAM relaxation, with a search for lower states, in our DFT code (80 atoms): 300 s on 8 vCPUs (AMD EPYC).", "DD-RSH-CAM band edges of the host in our DFT code (10 atoms): 24 s on 16 vCPUs (AMD EPYC).", "DD-RSH-CAM relaxation of the host's own cell in our DFT code (10 atoms): 240 s on 8 vCPUs (Intel Xeon).", "DD-RSH-CAM band edges of the host in our DFT code (10 atoms): 210 s on 8 vCPUs (Intel Xeon).", "DD-RSH-CAM relaxation, with a search for lower states, in our DFT code (81 atoms): 23 s on one H100.", "DD-RSH-CAM relaxation, with a search for lower states, in our DFT code, 2 runs (81 atoms): 36 s each on one H200.", "HSE06 single point of a reference in our DFT code (1 atoms): 6 s on 8 vCPUs (AMD EPYC).", "r²SCAN single point, with a search for lower states, in our DFT code, 3 runs (80 to 81 atoms): 55 to 66 s each on 8 vCPUs (AMD EPYC).", "r²SCAN single point of a reference in our DFT code (1 atoms): 6 s on 8 vCPUs (Intel Xeon)."]}